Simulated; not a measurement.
{"reaction": "[CrO₂(OH)₂] + HF ⇌ [CrO₂F(OH)] + H₂O", "what": "Exchange of hydroxide, oxide or water for HF, to give Cr(VI) with 1 × fluoride, at a net charge of 0", "ligand": {"name": "fluoride", "as_a_neutral_molecule": "HF", "SMILES_without_its_movable_protons,_and_with_its_donors_numbered": "[F-:1]"}, "about": "An equilibrium in water at 25 °C and infinite dilution, of the sort that decides what wet etches, cleans and polishes dissolve and keep in solution. A complex here has one central atom, and is given in its lowest form found, with whatever number of bound waters that has. Ions and ligands are crossed to fill series, so many of these species would really precipitate, polymerise or react further, or form too slowly to be seen, and none of that is considered.", "series": ["Exchange of hydroxide, oxide or water for HF, to give M(VI) with 1 × fluoride, at a net charge of 0", "Exchange of hydroxide, oxide or water for L, with a charge of 0, to give Cr(VI) with 1 × L, at a net charge of 0", "Exchange of hydroxide, oxide or water for HF, to give Cr(VI) with n × fluoride, at a net charge of 0", "Exchange of hydroxide, oxide or water for HF, to give Cr(VI) with 1 × fluoride, at a net charge of q"], "method": {"solvent": "There are two models of the water, both inside a continuum. The fuller one gives each solute 12 explicit outer waters, beyond any that are bound to its centre. The other has no outer waters. The continuum has no hydrogen bonds, and hydrates small or highly charged ions too weakly, so without outer waters a reaction that neutralises charge is often too favourable by many powers of ten.", "structures": "The learned potential OrbMol-v2, with a cheap continuum and corrections from DFT, searched the number of bound waters, the donors, the protons' places, the shape and the conformation. The lowest forms were then relaxed in B3LYP-D4 by PySCF, in C-PCM water with SMD's radii, with def2-SVP on H to F, def2-TZVP on heavier atoms (less the main groups' f functions), and diffuse functions on N, chalcogens and halogens. They were ranked by their free energy in ωB97M-V, the main method, less 8 kJ/mol for each bound water, which is our estimate of its gain from outer waters. The lowest was given outer waters, as were any close second and any likely form with one or two more bound waters, which may last only among outer ones. The lowest of those was then taken, by that method and the potential's vibrations, or by DFT's own where those were in doubt. It's used in every method. The model with no outer waters uses the form from which that cluster was begun, which needn't be its own lowest. Except under its clusters, a species is described below as it is with no outer waters.", "outer_waters": "The learned potential searched about 250 arrangements of the outer waters on that form, and B3LYP-D4 relaxed the whole of the likeliest cluster in which the solute keeps its protons and ligands. Its vibrations are from one-sided differences of DFT's forces, less the potential's estimate of their anharmonic error. A solute X has the chemical potential of X(H₂O)₁₂, less that of (H₂O)₁₂ at a twelfth of the liquid's concentration. One minimum so stands for the liquid's many arrangements. Bound waters may come off as it relaxes, which leaves more than 12 outer ones, and those further ones are subtracted at water's own chemical potential. The solute's conformation isn't searched again among the waters, so it may keep an inner hydrogen bond that they would really open. A free ligand, or an ion with only water's ligands, usually has the mean of two or three independent searches. Any CCSD(T) value with outer waters is ωB97M-V's, plus what CCSD(T) changes in the reaction without them, in which each proton is for this counted as H₃O⁺ less H₂O. There is none if a species has another form among the waters.", "free_energies": "All methods share the terms for nuclear motion: a rigid rotor with B3LYP-D4's unscaled harmonic vibrations, from differences of its forces, with Grimme's free-rotor entropy for modes under about 100 cm⁻¹. Small imaginary wavenumbers, which waters' nearly free turns often give, count as real. The terms include the spin's multiplicity and the symmetry number, which for a complex and its clusters is that of its donors on the nearest ideal polyhedron, halved if it's chiral and its ligand isn't. A linear complex has the whole molecule's, if that is larger. Other forms, conformers and orbital degeneracy aren't counted. Solutes are at 1 mol/L, and water is the pure liquid.", "stand_ins": "So it searched again, with a closed-shell element standing in for the centre, for the outer waters of [CrO₂(OH)₂], and for the outer waters of [CrO₂F(OH)]. DFT relaxed both results with the real element, and the second was taken if it was clearly lower or a new form.", "energies": "Final energies are single points by PySCF, in the def2-TZVPD basis with density fitting, in SMD's continuum of water at 25 °C, with SMD18's radii for Br and I and at least 2 Å for each metal. Elements past Kr have def2's scalar-relativistic core potentials, and there is no other relativity, no spin–orbit coupling and no counterpoise correction. The second continuum is C-PCM, with 1.2 times the van der Waals radii (1.32 Å for H, and at least 2.4 Å for metals) and no surface tensions. The values in a vacuum are on the same structures. There most ions with two or more negative charges don't bind their last electrons, which only the basis holds in. CCSD(T) is a composite estimate of its basis limit in a vacuum, with ωB97M-V's solvation energy added: Hartree–Fock in quadruple zeta, MP2's correlation extrapolated from triple and quadruple zeta (both by PySCF), and Psi4's DLPNO-CCSD(T) less its local MP2 in triple zeta, with its normal cut-offs, but for a tight one on pairs and looser ones on triples. The bases are jun-cc-pV(n+d)Z for H, B to F and Al to Cl, cc-pwCVnZ for the d block, and aug-cc-pwCVnZ less its highest diffuse shell for the heavier p block, with core potentials from Cu on. The d block's outer cores and the heavier p block's d shells are correlated, and other cores are frozen. On 14 small reactions of ours, the local approximation was 0.014 eV (0.6% of their mean size) from canonical CCSD(T) on average, and at most 0.04 eV (3%), and bound every complex a little too weakly. The local approximation can err more for a metal's oxo ions than for other species. On seven such reactions it was within 0.04 eV of canonical CCSD(T) for four, and off by 1.0, 2.2 and 2.3 powers of ten for the rest, the last being for HMnO₄'s pKa with no outer waters, which it puts at −2.0 against the canonical −4.3 (about 50% off).", "water": "With outer waters, a water molecule's chemical potential is the step from (H₂O)₁₂ to (H₂O)₁₃, by the means of about 16 searches of each. Without them, it's that of one molecule in the continuum, at 55.34 mol/L.", "properties": "Charges, spins and Wiberg's bond orders are of ωB97M-V's orbitals in SMD, in intrinsic atomic orbitals that are built on the free atoms' Hartree–Fock orbitals. The frontier levels are that calculation's too, where the lowest empty one is often a diffuse state, and the dipole is about the centre of mass.", "tests": "Of 464 species that were searched again with twice the starts, 13 came out over 14 kJ/mol lower with outer waters, which is 2.5 powers of ten in a constant, and 13 as much higher. The largest fall was 25 kJ/mol. Of 925 searches of outer waters on ions that had several, 1 ended over 25 kJ/mol above their middle one, or the lower of two. Such a stray is left out, but wouldn't be noticed in a complex with a ligand, which nearly always has only one. In 189 reactions with no outer waters, ωB97M-V/def2-QZVPPD was 2.9 kJ/mol from the main method on average (4.2% of their free energies' mean size). In 189 reactions with no outer waters, ωB97M-V by Psi4 was 0.9 kJ/mol from the main method on average (1.3% of their free energies' mean size).", "runs": "The runs below include those on rival forms, whose warnings needn't apply to the forms that are used."}, "doubts": ["Some of these results are doubtful; see the notes after them."], "no_value_with_outer_waters": "No cluster of [CrO₂F(OH)] lasted in DFT: in 5 attempts, a hydroxide or hydronium ion split off.", "results": [{"model": "with no outer waters", "equation": "[CrO₂(OH)₂] + HF ⇌ [CrO₂F(OH)] + H₂O", "known_error": "We found too few measured constants of this sort to check it. As a rough guide, this is the check of our binding constants. Against 553 binding constants that were measured, or follow from measured constants, ωB97M-V's values with no outer waters were 9.3 powers of ten off on average (185% of their mean size), with a mean error of +9.3.", "log₁₀ K of exchange": {"ωB97M-V": 1.5, "PBE0-D3(BJ)": 1.0, "r²SCAN-D4": 1.6, "LC-ωPBE-D3(BJ)": 2.1, "CCSD(T)": 1.0}, "agreement": "The 5 methods agree in sign, and span 1.1, or 73% of ωB97M-V's value. They share the structures and the model of the water, whose errors aren't in that spread.", "in_another_continuum": {"ωB97M-V in C-PCM": 0.8}}], "free_energy's_parts_kJ_per_mol": {"ωB97M-V energy in a vacuum": -22.1, "ωB97M-V SMD solvation": 5.4, "B3LYP-D4 nuclear motion, with spin and symmetry": 8.4, "total with no outer waters": -8.4}, "species": [{"species": "[CrO₂(OH)₂]", "spin": "singlet", "coordination_number": 4, "shape": "tetrahedral", "bonds_to_the_centre": [{"donor": "O", "B3LYP-D4_lengths_Å": [1.563, 1.567], "ωB97M-V_bond_orders": [1.8, 1.78]}, {"donor": "OH", "B3LYP-D4_lengths_Å": [1.745, 1.745], "ωB97M-V_bond_orders": [0.86, 0.86]}], "ωB97M-V_charges_e": {"Cr": 1.5, "OH, on average": -0.29, "O, on average": -0.46}, "most_positive_proton": {"on": "O", "ωB97M-V_charge_e": 0.434, "B3LYP-D4_bond_length_Å": 0.977}, "ωB97M-V_levels_eV": {"highest filled": -11.631, "lowest empty": -1.457}, "ωB97M-V_dipole_D": 4.9, "ωB97M-V_SMD_solvation_energy_kJ_per_mol": -52.8, "CCSD_T1_diagnostic": 0.0364, "B3LYP-D4_zero_point_energy_kJ_per_mol": 88.1, "symmetry_number": 2, "searched": {"relaxations by the learned potential": 264, "constitutions ranked by DFT": 10, "forms that DFT began to relax": 7}, "its_clusters_with_outer_waters": [{"hydrogen_bonds_given_to_the_outer_waters": 2, "hydrogen_bonds_taken_from_them": 3, "ωB97M-V_charge_on_them_e": 0.17, "B3LYP-D4_bonds_to_the_centre_Å": {"O": [1.57, 1.574], "OH": [1.712, 1.745]}, "ωB97M-V_chemical_potential_less_that_with_no_outer_waters_kJ_per_mol": 12.2}, {"hydrogen_bonds_given_to_the_outer_waters": 2, "hydrogen_bonds_taken_from_them": 3, "ωB97M-V_charge_on_them_e": 0.18, "B3LYP-D4_bonds_to_the_centre_Å": {"O": [1.571, 1.579], "OH": [1.722, 1.729]}, "ωB97M-V_chemical_potential_less_that_with_no_outer_waters_kJ_per_mol": 8.1}]}, {"species": "HF", "spin": "singlet", "most_positive_proton": {"on": "F", "ωB97M-V_charge_e": 0.511, "B3LYP-D4_bond_length_Å": 0.936}, "ωB97M-V_most_negative_donor's_charge_e": -0.51, "ωB97M-V_levels_eV": {"highest filled": -14.327, "lowest empty": 2.126}, "ωB97M-V_dipole_D": 2.17, "ωB97M-V_SMD_solvation_energy_kJ_per_mol": -17.9, "CCSD_T1_diagnostic": 0.01, "B3LYP-D4_zero_point_energy_kJ_per_mol": 23.4, "symmetry_number": 1, "searched": {"relaxations by the learned potential": 88, "constitutions ranked by DFT": 1, "forms that DFT began to relax": 1}, "its_clusters_with_outer_waters": [{"hydrogen_bonds_given_to_the_outer_waters": 1, "hydrogen_bonds_taken_from_them": 2, "ωB97M-V_charge_on_them_e": 0.17, "ωB97M-V_chemical_potential_less_that_with_no_outer_waters_kJ_per_mol": -12.1}, {"hydrogen_bonds_given_to_the_outer_waters": 1, "hydrogen_bonds_taken_from_them": 1, "ωB97M-V_charge_on_them_e": 0.16, "ωB97M-V_chemical_potential_less_that_with_no_outer_waters_kJ_per_mol": -9.1}, {"hydrogen_bonds_given_to_the_outer_waters": 1, "hydrogen_bonds_taken_from_them": 2, "ωB97M-V_charge_on_them_e": 0.17, "ωB97M-V_chemical_potential_less_that_with_no_outer_waters_kJ_per_mol": -8.6}]}, {"species": "[CrO₂F(OH)]", "spin": "singlet", "coordination_number": 4, "shape": "tetrahedral", "bonds_to_the_centre": [{"donor": "F", "B3LYP-D4_lengths_Å": [1.74], "ωB97M-V_bond_orders": [0.64]}, {"donor": "O", "B3LYP-D4_lengths_Å": [1.556, 1.559], "ωB97M-V_bond_orders": [1.85, 1.83]}, {"donor": "OH", "B3LYP-D4_lengths_Å": [1.725], "ωB97M-V_bond_orders": [0.94]}], "ωB97M-V_charges_e": {"Cr": 1.55, "F": -0.49, "OH": -0.23, "O, on average": -0.41}, "most_positive_proton": {"on": "O", "ωB97M-V_charge_e": 0.445, "B3LYP-D4_bond_length_Å": 0.98}, "ωB97M-V_levels_eV": {"highest filled": -12.157, "lowest empty": -1.9}, "ωB97M-V_dipole_D": 3.53, "ωB97M-V_SMD_solvation_energy_kJ_per_mol": -34.5, "CCSD_T1_diagnostic": 0.0364, "B3LYP-D4_zero_point_energy_kJ_per_mol": 59.3, "symmetry_number": 1, "searched": {"relaxations by the learned potential": 132, "constitutions ranked by DFT": 2, "forms that DFT began to relax": 6}, "B3LYP-D4_harmonic_wavenumbers_cm⁻¹": "216 261 289 314 380 408 687 756 794 1070 1079 3665", "B3LYP-D4_atoms_Å": "Cr 0.000 0.000 0.000; F 0.361 0.608 1.590; O 1.450 -0.106 -0.927; O -0.967 0.986 -0.724; O -0.672 -1.398 0.130; H 1.916 -0.969 -0.920"}], "notes_on_the_results": {"doubts": ["[CrO₂(OH)₂]: CCSD's T1 diagnostic is large, at 0.036, so CCSD(T) is less sure than usual.", "[CrO₂(OH)₂]: Other clusters with outer waters were dropped as DFT relaxed them (in 6 attempts, a hydroxide or hydronium ion split off), so any that lasted may be untypical.", "[CrO₂F(OH)]: CCSD's T1 diagnostic is large, at 0.036, so CCSD(T) is less sure than usual."]}, "run_times": ["a search by a learned potential (OrbMol-v2, with a cheap continuum), with single points by B3LYP-D4 in C-PCM water in PySCF, 3 runs (2 to 13 atoms): 18 to 126 s each on 8 vCPUs (AMD EPYC).", "relaxation of the likeliest forms by B3LYP-D4 in C-PCM water, in PySCF, 5 runs (2 to 10 atoms): 16 to 197 s each on 4 vCPUs (AMD EPYC).", "a search by a learned potential (OrbMol-v2, with a cheap continuum), with single points and forces by B3LYP-D4 in C-PCM water in PySCF, 2 runs (9 to 13 atoms): 76 to 96 s each on 8 vCPUs (Intel Xeon).", "vibrations by B3LYP-D4 in C-PCM water, in PySCF, 4 runs (2 to 7 atoms): 5 to 105 s each on 4 vCPUs (AMD EPYC).", "def2-TZVPD single points in PySCF, in four functionals in SMD water, and in ωB97M-V also in C-PCM and a vacuum, 7 runs (2 to 10 atoms): 9 to 227 s each on 4 vCPUs (AMD EPYC).", "a search for forms with more bound waters by a learned potential (OrbMol-v2, with a cheap continuum), with single points by B3LYP-D4 in C-PCM water in PySCF, 2 runs (9 to 10 atoms): 18 to 20 s each on 8 vCPUs (AMD EPYC).", "a search of outer waters by a learned potential (OrbMol-v2, with a cheap continuum), 8 runs (38 to 45 atoms): 374 to 795 s each on 32 vCPUs (AMD EPYC, Intel Xeon).", "relaxation with outer waters by B3LYP-D4 in C-PCM water, in PySCF, 13 runs (38 to 45 atoms): 313 to 2,884 s each on 16 vCPUs (AMD EPYC, Intel Xeon).", "a search of outer waters by a learned potential (OrbMol-v2, with a cheap continuum), with a closed-shell stand-in for the centre, 5 runs (42 to 45 atoms): 699 to 1,549 s each on 32 vCPUs (AMD EPYC).", "vibrations with outer waters by B3LYP-D4 in C-PCM water, in PySCF, 5 runs (38 to 43 atoms): 856 to 2,006 s each on 32 vCPUs (AMD EPYC, Intel Xeon).", "def2-TZVPD single points in PySCF, in three functionals in SMD water, 2 runs (43 atoms): 872 to 1,021 s each on 16 vCPUs (AMD EPYC).", "def2-TZVPD single points in PySCF, in three functionals in SMD water, 3 runs (38 atoms): 551 to 857 s each on 8 vCPUs (AMD EPYC, Intel Xeon)."]}